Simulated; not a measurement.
{"material": "amorphous Zr₀.₇Si₀.₃O₂ on 4H-SiC", "family": "amorphous insulators on GaN and silicon carbide", "design": {"channel": "4H-SiC", "host": "Zr", "guest": "Si", "share": 0.3, "nitrogen": 0}, "what": "one periodic stack of amorphous Zr₀.₇Si₀.₃O₂ and 4H-SiC(0001), with two interfaces", "formula": "Zr23C120H24O78Si130", "method": "Quenched from the melt with the learned potential PET-MAD, and partly relaxed in r²SCAN with the channel's inner planes held. The barriers use this stack's line-up, HSE06 edges for the channel, and dielectric-dependent PBE0 edges for the vibrating glass. The channel is two mirrored halves, whose backs are capped with hydrogen and face each other across a gap.", "check_against_measurements": {"summary": "Barriers for holes were compared with 18 photoemission values from three groups, mostly of simple oxides on GaN. A change of insulator within one group's values was 0.63 eV off, against 1.03 eV for predicting no change, but among the metal oxides alone it was hardly better than predicting no change. Barriers for electrons failed the same check (1.6 eV off, no better than no change), and oxynitrides, the interface's own dipole and the other properties are unchecked.", "properties": {"barrier for holes": {"bar": "missed, with an error in a change of 0.63 eV, where 0.5 was allowed and predicting no change gives 1.03", "least_change_taken_as_resolved": "0.65 eV"}}, "failed": {"barrier for electrons": "an error in a change of 1.63 eV, against a bar of 0.50 and 1.60 for predicting no change"}}, "known_limit": "Against 12 measured cases on GaN and SiC, ten of this method's conduction edges were within about 0.8 eV, as often high as low. MgO's was about 3 eV too low, and that of an oxide of Al and Ti 1.5 eV too high. So a change in the barrier for electrons between insulators was no better than predicting none.", "caveats": ["By our own rule, a cell is partly crystallised if its cations' strongest Bragg peak is over half a perfect crystal's. Glassy ones have 0.15 to 0.4 of it, and some lie between.", "The hybrid's gaps of these glasses can miss those of real films by about 2 eV either way. Silica's is 9.9 eV against a measured 8.9 (Afanas'ev and Stesmans, 2000), and MgO's barriers on GaN are 2.3 eV for holes and 0.1 for electrons, against a measured 1.2 and 2.8 (Supardan and colleagues, 2019)."], "quench_ps": 13.8, "partly_crystallised": false, "strongest_bragg_peak_of_the_cations": 0.34, "barriers_ev": {"electrons": 1.041, "holes": 2.048}, "r2scan_gap_at_one_k_point_ev": 3.093, "largest_force_left_ev_angstrom": 0.077, "structure_from_learned_potential": {"lattice_angstrom": [[9.228, 5.328, 0.0], [-9.228, 5.328, 0.0], [0.0, 0.0, 44.018]], "sites_fractional": [["Si", 0.9983, 0.5017, 0.623], ["Si", 0.1668, 0.8409, 0.6227], ["Si", 0.9968, 0.0034, 0.622], ["Si", 0.167, 0.3378, 0.6215], ["Si", 0.3286, 0.6719, 0.625], ["Si", 0.3296, 0.1706, 0.6215], ["Si", 0.4962, 0.5009, 0.6225], ["Si", 0.6672, 0.8386, 0.6221], ["Si", 0.5055, 0.0106, 0.6238], ["Si", 0.6648, 0.336, 0.6219], ["Si", 0.8354, 0.6716, 0.6249], ["Si", 0.8354, 0.1698, 0.6211], ["C", 0.1645, 0.6709, 0.6091], ["C", 0.3366, 0.0064, 0.6088], ["C", 0.1638, 0.1688, 0.6075], ["C", 0.3328, 0.507, 0.6085], ["C", 0.498, 0.8378, 0.6102], ["C", 0.498, 0.3357, 0.6077], ["C", 0.666, 0.6686, 0.6101], ["C", 0.8321, 0.0025, 0.6066], ["C", 0.6696, 0.1717, 0.6078], ["C", 0.8321, 0.504, 0.6092], ["C", 0.9983, 0.8369, 0.6086], ["C", 0.0008, 0.3366, 0.608], ["Si", 0.1664, 0.6673, 0.5659], ["Si", 0.3343, 0.0013, 0.5656], ["Si", 0.1659, 0.1667, 0.565], ["Si", 0.3333, 0.5018, 0.5656], ["Si", 0.4991, 0.834, 0.5662], ["Si", 0.4995, 0.3336, 0.5651], ["Si", 0.6668, 0.6668, 0.5661], ["Si", 0.8332, 0.0003, 0.5647], ["Si", 0.6669, 0.1672, 0.5651], ["Si", 0.8332, 0.5011, 0.5659], ["Si", 0.9993, 0.8335, 0.5657], ["Si", 0.0002, 0.3338, 0.5652], ["C", 0.1667, 0.5, 0.5512], ["C", 0.3333, 0.8333, 0.5512], ["C", 0.1667, 1.0, 0.5512], ["C", 0.3333, 0.3333, 0.5512], ["C", 0.5, 0.6667, 0.5512], ["C", 0.5, 0.1667, 0.5512], ["C", 0.6667, 0.5, 0.5512], ["C", 0.8333, 0.8333, 0.5512], ["C", 0.6667, 1.0, 0.5512], ["C", 0.8333, 0.3333, 0.5512], ["C", 0.0, 0.6667, 0.5512], ["C", 0.0, 0.1667, 0.5512], ["Si", 0.1667, 0.5, 0.5082], ["Si", 0.3333, 0.8333, 0.5082], ["Si", 0.1667, 1.0, 0.5082], ["Si", 0.3333, 0.3333, 0.5082], ["Si", 0.5, 0.6667, 0.5082], ["Si", 0.5, 0.1667, 0.5082], ["Si", 0.6667, 0.5, 0.5082], ["Si", 0.8333, 0.8333, 0.5082], ["Si", 0.6667, 1.0, 0.5082], ["Si", 0.8333, 0.3333, 0.5082], ["Si", 0.0, 0.6667, 0.5082], ["Si", 0.0, 0.1667, 0.5082], ["C", 0.1667, 0.6667, 0.4938], ["C", 0.3333, 0.0, 0.4938], ["C", 0.1667, 0.1667, 0.4938], ["C", 0.3333, 0.5, 0.4938], ["C", 0.5, 0.8333, 0.4938], ["C", 0.5, 0.3333, 0.4938], ["C", 0.6667, 0.6667, 0.4938], ["C", 0.8333, 0.0, 0.4938], ["C", 0.6667, 0.1667, 0.4938], ["C", 0.8333, 0.5, 0.4938], ["C", 0.0, 0.8333, 0.4938], ["C", 0.0, 0.3333, 0.4938], ["Si", 0.1667, 0.6667, 0.451], ["Si", 0.3333, 0.0, 0.451], ["Si", 0.1667, 0.1667, 0.451], ["Si", 0.3333, 0.5, 0.451], ["Si", 0.5, 0.8333, 0.451], ["Si", 0.5, 0.3333, 0.451], ["Si", 0.6667, 0.6667, 0.451], ["Si", 0.8333, 0.0, 0.451], ["Si", 0.6667, 0.1667, 0.451], ["Si", 0.8333, 0.5, 0.451], ["Si", 0.0, 0.8333, 0.451], ["Si", 0.0, 0.3333, 0.451], ["C", 1.0, 0.5, 0.4368], ["C", 0.1667, 0.8333, 0.4368], ["C", 0.0, 0.0, 0.4368], ["C", 0.1667, 0.3333, 0.4368], ["C", 0.3333, 0.6667, 0.4368], ["C", 0.3333, 0.1667, 0.4368], ["C", 0.5, 0.5, 0.4368], ["C", 0.6667, 0.8333, 0.4368], ["C", 0.5, 1.0, 0.4368], ["C", 0.6667, 0.3333, 0.4368], ["C", 0.8333, 0.6667, 0.4368], ["C", 0.8333, 0.1667, 0.4368], ["Si", 1.0, 0.5, 0.3938], ["Si", 0.1667, 0.8333, 0.3938], ["Si", 0.0, 0.0, 0.3938], ["Si", 0.1667, 0.3333, 0.3938], ["Si", 0.3333, 0.6667, 0.3938], ["Si", 0.3333, 0.1667, 0.3938], ["Si", 0.5, 0.5, 0.3938], ["Si", 0.6667, 0.8333, 0.3938], ["Si", 0.5, 1.0, 0.3938], ["Si", 0.6667, 0.3333, 0.3938], ["Si", 0.8333, 0.6667, 0.3938], ["Si", 0.8333, 0.1667, 0.3938], ["C", 0.1667, 0.6667, 0.3794], ["C", 0.3333, 0.0, 0.3794], ["C", 0.1667, 0.1667, 0.3794], ["C", 0.3333, 0.5, 0.3794], ["C", 0.5, 0.8333, 0.3794], ["C", 0.5, 0.3333, 0.3794], ["C", 0.6667, 0.6667, 0.3794], ["C", 0.8333, 0.0, 0.3794], ["C", 0.6667, 0.1667, 0.3794], ["C", 0.8333, 0.5, 0.3794], ["C", 0.0, 0.8333, 0.3794], ["C", 0.0, 0.3333, 0.3794], ["H", 0.1667, 0.6667, 0.3551], ["H", 0.3333, 0.0, 0.3551], ["H", 0.1667, 0.1667, 0.3551], ["H", 0.3333, 0.5, 0.3551], ["H", 0.5, 0.8333, 0.3551], ["H", 0.5, 0.3333, 0.3551], ["H", 0.6667, 0.6667, 0.3551], ["H", 0.8333, 0.0, 0.3551], ["H", 0.6667, 0.1667, 0.3551], ["H", 0.8333, 0.5, 0.3551], ["H", 0.0, 0.8333, 0.3551], ["H", 0.0, 0.3333, 0.3551], ["Si", 0.9976, 0.4986, 0.999], ["Si", 0.1664, 0.8309, 0.9995], ["Si", 0.999, 0.9987, 0.9998], ["Si", 0.1696, 0.3326, 0.9984], ["Si", 0.3373, 0.6704, 0.9987], ["Si", 0.3334, 0.1648, 0.0015], ["Si", 0.5035, 0.5051, 0.9997], ["Si", 0.6699, 0.8372, 0.0038], ["Si", 0.4983, 1.0, 0.9996], ["Si", 0.6693, 0.3352, 0.9996], ["Si", 0.8327, 0.6639, 0.9995], ["Si", 0.8338, 0.1678, 0.9993], ["C", 0.1673, 0.665, 0.0131], ["C", 0.3315, 0.9976, 0.0146], ["C", 0.1659, 0.1656, 0.0141], ["C", 0.3347, 0.5015, 0.0129], ["C", 0.4996, 0.8349, 0.015], ["C", 0.5017, 0.3356, 0.0133], ["C", 0.6688, 0.6671, 0.015], ["C", 0.8377, 0.0046, 0.0149], ["C", 0.6663, 0.1672, 0.0135], ["C", 0.8334, 0.4992, 0.0147], ["C", 0.9998, 0.8322, 0.0133], ["C", 0.0026, 0.334, 0.0129], ["Si", 0.1669, 0.6662, 0.0566], ["Si", 0.3327, 0.9991, 0.0573], ["Si", 0.166, 0.1664, 0.0571], ["Si", 0.3334, 0.5004, 0.0566], ["Si", 0.4992, 0.8335, 0.0575], ["Si", 0.5007, 0.3342, 0.0569], ["Si", 0.667, 0.666, 0.0576], ["Si", 0.8348, 0.0016, 0.0576], ["Si", 0.6666, 0.1668, 0.0568], ["Si", 0.8333, 0.4997, 0.0572], ["Si", 1.0, 0.8331, 0.0568], ["Si", 0.0007, 0.3336, 0.0565], ["C", 0.1667, 0.5, 0.0714], ["C", 0.3333, 0.8333, 0.0714], ["C", 0.1667, 1.0, 0.0714], ["C", 0.3333, 0.3333, 0.0714], ["C", 0.5, 0.6667, 0.0714], ["C", 0.5, 0.1667, 0.0714], ["C", 0.6667, 0.5, 0.0714], ["C", 0.8333, 0.8333, 0.0714], ["C", 0.6667, 1.0, 0.0714], ["C", 0.8333, 0.3333, 0.0714], ["C", 0.0, 0.6667, 0.0714], ["C", 0.0, 0.1667, 0.0714], ["Si", 0.1667, 0.5, 0.1144], ["Si", 0.3333, 0.8333, 0.1144], ["Si", 0.1667, 1.0, 0.1144], ["Si", 0.3333, 0.3333, 0.1144], ["Si", 0.5, 0.6667, 0.1144], ["Si", 0.5, 0.1667, 0.1144], ["Si", 0.6667, 0.5, 0.1144], ["Si", 0.8333, 0.8333, 0.1144], ["Si", 0.6667, 1.0, 0.1144], ["Si", 0.8333, 0.3333, 0.1144], ["Si", 0.0, 0.6667, 0.1144], ["Si", 0.0, 0.1667, 0.1144], ["C", 0.1667, 0.6667, 0.1287], ["C", 0.3333, 0.0, 0.1287], ["C", 0.1667, 0.1667, 0.1287], ["C", 0.3333, 0.5, 0.1287], ["C", 0.5, 0.8333, 0.1287], ["C", 0.5, 0.3333, 0.1287], ["C", 0.6667, 0.6667, 0.1287], ["C", 0.8333, 0.0, 0.1287], ["C", 0.6667, 0.1667, 0.1287], ["C", 0.8333, 0.5, 0.1287], ["C", 0.0, 0.8333, 0.1287], ["C", 0.0, 0.3333, 0.1287], ["Si", 0.1667, 0.6667, 0.1716], ["Si", 0.3333, 0.0, 0.1716], ["Si", 0.1667, 0.1667, 0.1716], ["Si", 0.3333, 0.5, 0.1716], ["Si", 0.5, 0.8333, 0.1716], ["Si", 0.5, 0.3333, 0.1716], ["Si", 0.6667, 0.6667, 0.1716], ["Si", 0.8333, 0.0, 0.1716], ["Si", 0.6667, 0.1667, 0.1716], ["Si", 0.8333, 0.5, 0.1716], ["Si", 0.0, 0.8333, 0.1716], ["Si", 0.0, 0.3333, 0.1716], ["C", 1.0, 0.5, 0.1858], ["C", 0.1667, 0.8333, 0.1858], ["C", 0.0, 0.0, 0.1858], ["C", 0.1667, 0.3333, 0.1858], ["C", 0.3333, 0.6667, 0.1858], ["C", 0.3333, 0.1667, 0.1858], ["C", 0.5, 0.5, 0.1858], ["C", 0.6667, 0.8333, 0.1858], ["C", 0.5, 1.0, 0.1858], ["C", 0.6667, 0.3333, 0.1858], ["C", 0.8333, 0.6667, 0.1858], ["C", 0.8333, 0.1667, 0.1858], ["Si", 1.0, 0.5, 0.2288], ["Si", 0.1667, 0.8333, 0.2288], ["Si", 0.0, 0.0, 0.2288], ["Si", 0.1667, 0.3333, 0.2288], ["Si", 0.3333, 0.6667, 0.2288], ["Si", 0.3333, 0.1667, 0.2288], ["Si", 0.5, 0.5, 0.2288], ["Si", 0.6667, 0.8333, 0.2288], ["Si", 0.5, 1.0, 0.2288], ["Si", 0.6667, 0.3333, 0.2288], ["Si", 0.8333, 0.6667, 0.2288], ["Si", 0.8333, 0.1667, 0.2288], ["C", 0.1667, 0.6667, 0.2431], ["C", 0.3333, 0.0, 0.2431], ["C", 0.1667, 0.1667, 0.2431], ["C", 0.3333, 0.5, 0.2431], ["C", 0.5, 0.8333, 0.2431], ["C", 0.5, 0.3333, 0.2431], ["C", 0.6667, 0.6667, 0.2431], ["C", 0.8333, 0.0, 0.2431], ["C", 0.6667, 0.1667, 0.2431], ["C", 0.8333, 0.5, 0.2431], ["C", 0.0, 0.8333, 0.2431], ["C", 0.0, 0.3333, 0.2431], ["H", 0.1667, 0.6667, 0.2674], ["H", 0.3333, 0.0, 0.2674], ["H", 0.1667, 0.1667, 0.2674], ["H", 0.3333, 0.5, 0.2674], ["H", 0.5, 0.8333, 0.2674], ["H", 0.5, 0.3333, 0.2674], ["H", 0.6667, 0.6667, 0.2674], ["H", 0.8333, 0.0, 0.2674], ["H", 0.6667, 0.1667, 0.2674], ["H", 0.8333, 0.5, 0.2674], ["H", 0.0, 0.8333, 0.2674], ["H", 0.0, 0.3333, 0.2674], ["O", 0.8058, 0.9875, 0.7087], ["Zr", 0.2329, 0.2069, 0.9331], ["O", 0.1513, 0.7437, 0.8412], ["O", 0.8436, 0.5324, 0.7113], ["O", 0.395, 0.3118, 0.8518], ["Zr", 0.4613, 0.1861, 0.8733], ["O", 0.5403, 0.6834, 0.7737], ["O", 0.0011, 0.9999, 0.9616], ["Zr", 0.3305, 0.8927, 0.9295], ["O", 0.9456, 0.3155, 0.8495], ["O", 0.5196, 0.8778, 0.9116], ["O", 0.1546, 0.5756, 0.7148], ["Zr", 0.9469, 0.3969, 0.7008], ["O", 0.1845, 0.3391, 0.6587], ["Si", 0.2123, 0.0823, 0.821], ["O", 0.5332, 0.6078, 0.9002], ["O", 0.7792, 0.5849, 0.905], ["Si", 0.6347, 0.9752, 0.8838], ["Zr", 0.9727, 0.6947, 0.8166], ["O", 0.846, 0.9055, 0.7593], ["O", 0.0026, 0.2584, 0.7161], ["O", 0.0107, 0.8285, 0.7114], ["O", 0.011, 0.8429, 0.9149], ["Si", 0.3248, 0.3381, 0.6738], ["O", 0.9115, 0.4033, 0.751], ["O", 0.6898, 0.865, 0.6588], ["Zr", 0.8209, 0.3495, 0.8192], ["O", 0.1779, 0.3823, 0.88], ["O", 0.3204, 0.338, 0.7095], ["O", 0.1057, 0.124, 0.8405], ["O", 0.9802, 0.4968, 0.962], ["Zr", 0.2558, 0.9856, 0.6965], ["O", 0.7941, 0.1625, 0.7939], ["Zr", 0.6096, 0.4477, 0.9288], ["O", 0.3311, 0.1609, 0.9644], ["O", 0.023, 0.5068, 0.8044], ["Zr", 0.8891, 0.1248, 0.7491], ["O", 0.8953, 0.7922, 0.8422], ["O", 0.6112, 0.2141, 0.7691], ["O", 0.7788, 0.1241, 0.8961], ["Zr", 0.5422, 0.7281, 0.9371], ["O", 0.4489, 0.7045, 0.7137], ["Si", 0.832, 0.0076, 0.6732], ["O", 0.832, 0.6531, 0.9625], ["Zr", 0.7056, 0.4039, 0.7487], ["O", 0.6881, 0.886, 0.8632], ["Zr", 0.5311, 0.4005, 0.812], ["O", 0.7259, 0.2434, 0.7074], ["Zr", 0.3943, 0.5023, 0.8638], ["O", 0.4804, 0.9952, 0.9628], ["O", 0.2209, 0.0686, 0.7362], ["O", 0.6088, 0.5696, 0.8457], ["Zr", 0.6369, 0.7914, 0.7356], ["O", 0.2573, 0.4691, 0.7637], ["O", 0.3601, 0.6863, 0.961], ["Si", 0.5927, 0.1882, 0.6834], ["O", 0.9487, 0.4518, 0.9055], ["O", 0.317, 0.6764, 0.662], ["Zr", 0.11, 0.5754, 0.7639], ["O", 0.8449, 0.6796, 0.6619], ["O", 0.9771, 0.0093, 0.6593], ["O", 0.7616, 0.4951, 0.7935], ["O", 0.9919, 0.4841, 0.6592], ["O", 0.3138, 0.1846, 0.6593], ["Zr", 0.0896, 0.5499, 0.868], ["Zr", 0.7499, 0.7275, 0.8736], ["O", 0.8393, 0.1558, 0.6587], ["O", 0.0336, 0.0944, 0.9088], ["O", 0.6758, 0.3435, 0.9613], ["O", 0.499, 0.9746, 0.802], ["O", 0.5148, 0.4027, 0.7631], ["O", 0.4714, 0.4737, 0.6593], ["O", 0.184, 0.3221, 0.961], ["Si", 0.6261, 0.0756, 0.7796], ["O", 0.9006, 0.5317, 0.8498], ["Si", 0.8596, 0.6857, 0.6992], ["O", 0.5245, 0.0403, 0.661], ["Si", 0.379, 0.5921, 0.7869], ["O", 0.6807, 0.8453, 0.9675], ["O", 0.4586, 0.1624, 0.7038], ["Zr", 0.3645, 0.85, 0.8337], ["O", 0.5187, 0.5251, 0.9617], ["O", 0.1079, 0.9359, 0.8014], ["O", 0.0733, 0.1494, 0.7665], ["O", 0.7217, 0.6816, 0.7155], ["Si", 0.9402, 0.9342, 0.9273], ["Zr", 0.0096, 0.1902, 0.8686], ["O", 0.7741, 0.8498, 0.9162], ["O", 0.8304, 0.1749, 0.9623], ["Zr", 0.0372, 0.9195, 0.7567], ["Zr", 0.9813, 0.6475, 0.9301], ["O", 0.3834, 0.4968, 0.8155], ["O", 0.3215, 0.2123, 0.7976], ["O", 0.324, 0.0486, 0.9075], ["O", 0.1736, 0.7073, 0.9051], ["O", 0.4079, 0.331, 0.9085], ["O", 0.312, 0.0334, 0.8411], ["O", 0.0359, 0.7188, 0.7688], ["O", 0.6291, 0.2814, 0.9053], ["O", 0.3135, 0.8482, 0.7091], ["Zr", 0.2851, 0.2845, 0.7533], ["Zr", 0.7984, 0.281, 0.9286], ["O", 0.614, 0.2864, 0.8352], ["O", 0.1643, 0.8175, 0.9616], ["O", 0.6527, 0.3226, 0.6588], ["O", 0.5206, 0.0094, 0.8652], ["O", 0.1741, 0.8668, 0.6585], ["Si", 0.3095, 0.6997, 0.6989], ["O", 0.3295, 0.6585, 0.8572], ["O", 0.648, 0.9915, 0.7514], ["O", 0.3068, 0.6941, 0.7935]]}, "structure_after_r2scan": {"lattice_angstrom": [[9.228, 5.328, 0.0], [-9.228, 5.328, 0.0], [0.0, 0.0, 44.018]], "sites_fractional": [["Si", 0.997, 0.4962, 0.623], ["Si", 0.1652, 0.835, 0.6226], ["Si", 0.9962, 0.9983, 0.6214], ["Si", 0.1661, 0.3327, 0.6217], ["Si", 0.3274, 0.6657, 0.6245], ["Si", 0.3285, 0.1653, 0.6211], ["Si", 0.4946, 0.4955, 0.6228], ["Si", 0.6652, 0.8335, 0.6217], ["Si", 0.5018, 0.0043, 0.6232], ["Si", 0.6635, 0.331, 0.6219], ["Si", 0.8337, 0.6654, 0.6244], ["Si", 0.8342, 0.1642, 0.6214], ["C", 0.1633, 0.6659, 0.6091], ["C", 0.3342, 0.0012, 0.6085], ["C", 0.163, 0.1647, 0.6074], ["C", 0.3318, 0.502, 0.6085], ["C", 0.4963, 0.833, 0.61], ["C", 0.4975, 0.3316, 0.6078], ["C", 0.6643, 0.6638, 0.6102], ["C", 0.8311, 0.9983, 0.6066], ["C", 0.6682, 0.1667, 0.6081], ["C", 0.8309, 0.4989, 0.6091], ["C", 0.9972, 0.8319, 0.6086], ["C", 0.9995, 0.3314, 0.6082], ["Si", 0.166, 0.6663, 0.566], ["Si", 0.3338, 0.0004, 0.5655], ["Si", 0.1657, 0.1661, 0.5649], ["Si", 0.3331, 0.5008, 0.5656], ["Si", 0.4988, 0.8332, 0.5661], ["Si", 0.4996, 0.3331, 0.5652], ["Si", 0.6662, 0.6657, 0.5661], ["Si", 0.8331, 0.9999, 0.5646], ["Si", 0.667, 0.1664, 0.5653], ["Si", 0.833, 0.5001, 0.5659], ["Si", 0.9991, 0.8326, 0.5656], ["Si", 0.0001, 0.3329, 0.5653], ["C", 0.1667, 0.5, 0.5512], ["C", 0.3333, 0.8333, 0.5512], ["C", 0.1667, 1.0, 0.5512], ["C", 0.3333, 0.3333, 0.5512], ["C", 0.5, 0.6667, 0.5512], ["C", 0.5, 0.1667, 0.5512], ["C", 0.6667, 0.5, 0.5512], ["C", 0.8333, 0.8333, 0.5512], ["C", 0.6667, 1.0, 0.5512], ["C", 0.8333, 0.3333, 0.5512], ["C", 0.0, 0.6667, 0.5512], ["C", 0.0, 0.1667, 0.5512], ["Si", 0.1667, 0.5, 0.5082], ["Si", 0.3333, 0.8333, 0.5082], ["Si", 0.1667, 1.0, 0.5082], ["Si", 0.3333, 0.3333, 0.5082], ["Si", 0.5, 0.6667, 0.5082], ["Si", 0.5, 0.1667, 0.5082], ["Si", 0.6667, 0.5, 0.5082], ["Si", 0.8333, 0.8333, 0.5082], ["Si", 0.6667, 1.0, 0.5082], ["Si", 0.8333, 0.3333, 0.5082], ["Si", 0.0, 0.6667, 0.5082], ["Si", 0.0, 0.1667, 0.5082], ["C", 0.1667, 0.6667, 0.4938], ["C", 0.3333, 0.0, 0.4938], ["C", 0.1667, 0.1667, 0.4938], ["C", 0.3333, 0.5, 0.4938], ["C", 0.5, 0.8333, 0.4938], ["C", 0.5, 0.3333, 0.4938], ["C", 0.6667, 0.6667, 0.4938], ["C", 0.8333, 0.0, 0.4938], ["C", 0.6667, 0.1667, 0.4938], ["C", 0.8333, 0.5, 0.4938], ["C", 0.0, 0.8333, 0.4938], ["C", 0.0, 0.3333, 0.4938], ["Si", 0.1667, 0.6667, 0.451], ["Si", 0.3333, 0.0, 0.451], ["Si", 0.1667, 0.1667, 0.451], ["Si", 0.3333, 0.5, 0.451], ["Si", 0.5, 0.8333, 0.451], ["Si", 0.5, 0.3333, 0.451], ["Si", 0.6667, 0.6667, 0.451], ["Si", 0.8333, 0.0, 0.451], ["Si", 0.6667, 0.1667, 0.451], ["Si", 0.8333, 0.5, 0.451], ["Si", 0.0, 0.8333, 0.451], ["Si", 0.0, 0.3333, 0.451], ["C", 1.0, 0.5, 0.4368], ["C", 0.1667, 0.8333, 0.4368], ["C", 0.0, 0.0, 0.4368], ["C", 0.1667, 0.3333, 0.4368], ["C", 0.3333, 0.6667, 0.4368], ["C", 0.3333, 0.1667, 0.4368], ["C", 0.5, 0.5, 0.4368], ["C", 0.6667, 0.8333, 0.4368], ["C", 0.5, 1.0, 0.4368], ["C", 0.6667, 0.3333, 0.4368], ["C", 0.8333, 0.6667, 0.4368], ["C", 0.8333, 0.1667, 0.4368], ["Si", 1.0, 0.5, 0.3938], ["Si", 0.1667, 0.8333, 0.3938], ["Si", 0.0, 0.0, 0.3938], ["Si", 0.1667, 0.3333, 0.3938], ["Si", 0.3333, 0.6667, 0.3938], ["Si", 0.3333, 0.1667, 0.3938], ["Si", 0.5, 0.5, 0.3938], ["Si", 0.6667, 0.8333, 0.3938], ["Si", 0.5, 1.0, 0.3938], ["Si", 0.6667, 0.3333, 0.3938], ["Si", 0.8333, 0.6667, 0.3938], ["Si", 0.8333, 0.1667, 0.3938], ["C", 0.1667, 0.6667, 0.3794], ["C", 0.3333, 0.0, 0.3794], ["C", 0.1667, 0.1667, 0.3794], ["C", 0.3333, 0.5, 0.3794], ["C", 0.5, 0.8333, 0.3794], ["C", 0.5, 0.3333, 0.3794], ["C", 0.6667, 0.6667, 0.3794], ["C", 0.8333, 0.0, 0.3794], ["C", 0.6667, 0.1667, 0.3794], ["C", 0.8333, 0.5, 0.3794], ["C", 0.0, 0.8333, 0.3794], ["C", 0.0, 0.3333, 0.3794], ["H", 0.1667, 0.6667, 0.3551], ["H", 0.3333, 0.0, 0.3551], ["H", 0.1667, 0.1667, 0.3551], ["H", 0.3333, 0.5, 0.3551], ["H", 0.5, 0.8333, 0.3551], ["H", 0.5, 0.3333, 0.3551], ["H", 0.6667, 0.6667, 0.3551], ["H", 0.8333, 0.0, 0.3551], ["H", 0.6667, 0.1667, 0.3551], ["H", 0.8333, 0.5, 0.3551], ["H", 0.0, 0.8333, 0.3551], ["H", 0.0, 0.3333, 0.3551], ["Si", 0.9999, 0.5003, 0.0003], ["Si", 0.1675, 0.8303, 0.9995], ["Si", 0.9991, 0.9962, 0.0004], ["Si", 0.1672, 0.3343, 0.9999], ["Si", 0.3387, 0.6699, 0.9991], ["Si", 0.3345, 0.1664, 0.0004], ["Si", 0.5047, 0.5028, 0.0002], ["Si", 0.6694, 0.8371, 0.0035], ["Si", 0.4999, 0.9999, 0.9991], ["Si", 0.6697, 0.3351, 0.9991], ["Si", 0.8363, 0.6665, 0.0002], ["Si", 0.8348, 0.1684, 0.9997], ["C", 0.1699, 0.6661, 0.0138], ["C", 0.333, 0.9993, 0.0137], ["C", 0.1663, 0.1657, 0.0137], ["C", 0.3359, 0.5011, 0.0132], ["C", 0.5005, 0.8353, 0.0151], ["C", 0.5022, 0.3343, 0.0134], ["C", 0.6696, 0.6676, 0.0149], ["C", 0.8379, 0.0037, 0.0148], ["C", 0.6668, 0.1672, 0.0134], ["C", 0.8332, 0.4993, 0.0148], ["C", 0.0025, 0.8332, 0.0142], ["C", 0.0017, 0.3343, 0.0141], ["Si", 0.1676, 0.6666, 0.0569], ["Si", 0.333, 0.9995, 0.0568], ["Si", 0.1661, 0.166, 0.057], ["Si", 0.3337, 0.5005, 0.0568], ["Si", 0.4992, 0.8337, 0.0574], ["Si", 0.5008, 0.3336, 0.0569], ["Si", 0.6671, 0.6661, 0.0575], ["Si", 0.8347, 0.0013, 0.0575], ["Si", 0.6665, 0.1668, 0.0567], ["Si", 0.8329, 0.4995, 0.0572], ["Si", 0.0006, 0.8333, 0.0571], ["Si", 0.0002, 0.3335, 0.057], ["C", 0.1667, 0.5, 0.0714], ["C", 0.3333, 0.8333, 0.0714], ["C", 0.1667, 1.0, 0.0714], ["C", 0.3333, 0.3333, 0.0714], ["C", 0.5, 0.6667, 0.0714], ["C", 0.5, 0.1667, 0.0714], ["C", 0.6667, 0.5, 0.0714], ["C", 0.8333, 0.8333, 0.0714], ["C", 0.6667, 1.0, 0.0714], ["C", 0.8333, 0.3333, 0.0714], ["C", 0.0, 0.6667, 0.0714], ["C", 0.0, 0.1667, 0.0714], ["Si", 0.1667, 0.5, 0.1144], ["Si", 0.3333, 0.8333, 0.1144], ["Si", 0.1667, 1.0, 0.1144], ["Si", 0.3333, 0.3333, 0.1144], ["Si", 0.5, 0.6667, 0.1144], ["Si", 0.5, 0.1667, 0.1144], ["Si", 0.6667, 0.5, 0.1144], ["Si", 0.8333, 0.8333, 0.1144], ["Si", 0.6667, 1.0, 0.1144], ["Si", 0.8333, 0.3333, 0.1144], ["Si", 0.0, 0.6667, 0.1144], ["Si", 0.0, 0.1667, 0.1144], ["C", 0.1667, 0.6667, 0.1287], ["C", 0.3333, 0.0, 0.1287], ["C", 0.1667, 0.1667, 0.1287], ["C", 0.3333, 0.5, 0.1287], ["C", 0.5, 0.8333, 0.1287], ["C", 0.5, 0.3333, 0.1287], ["C", 0.6667, 0.6667, 0.1287], ["C", 0.8333, 0.0, 0.1287], ["C", 0.6667, 0.1667, 0.1287], ["C", 0.8333, 0.5, 0.1287], ["C", 0.0, 0.8333, 0.1287], ["C", 0.0, 0.3333, 0.1287], ["Si", 0.1667, 0.6667, 0.1716], ["Si", 0.3333, 0.0, 0.1716], ["Si", 0.1667, 0.1667, 0.1716], ["Si", 0.3333, 0.5, 0.1716], ["Si", 0.5, 0.8333, 0.1716], ["Si", 0.5, 0.3333, 0.1716], ["Si", 0.6667, 0.6667, 0.1716], ["Si", 0.8333, 0.0, 0.1716], ["Si", 0.6667, 0.1667, 0.1716], ["Si", 0.8333, 0.5, 0.1716], ["Si", 0.0, 0.8333, 0.1716], ["Si", 0.0, 0.3333, 0.1716], ["C", 1.0, 0.5, 0.1858], ["C", 0.1667, 0.8333, 0.1858], ["C", 0.0, 0.0, 0.1858], ["C", 0.1667, 0.3333, 0.1858], ["C", 0.3333, 0.6667, 0.1858], ["C", 0.3333, 0.1667, 0.1858], ["C", 0.5, 0.5, 0.1858], ["C", 0.6667, 0.8333, 0.1858], ["C", 0.5, 1.0, 0.1858], ["C", 0.6667, 0.3333, 0.1858], ["C", 0.8333, 0.6667, 0.1858], ["C", 0.8333, 0.1667, 0.1858], ["Si", 1.0, 0.5, 0.2288], ["Si", 0.1667, 0.8333, 0.2288], ["Si", 0.0, 0.0, 0.2288], ["Si", 0.1667, 0.3333, 0.2288], ["Si", 0.3333, 0.6667, 0.2288], ["Si", 0.3333, 0.1667, 0.2288], ["Si", 0.5, 0.5, 0.2288], ["Si", 0.6667, 0.8333, 0.2288], ["Si", 0.5, 1.0, 0.2288], ["Si", 0.6667, 0.3333, 0.2288], ["Si", 0.8333, 0.6667, 0.2288], ["Si", 0.8333, 0.1667, 0.2288], ["C", 0.1667, 0.6667, 0.2431], ["C", 0.3333, 0.0, 0.2431], ["C", 0.1667, 0.1667, 0.2431], ["C", 0.3333, 0.5, 0.2431], ["C", 0.5, 0.8333, 0.2431], ["C", 0.5, 0.3333, 0.2431], ["C", 0.6667, 0.6667, 0.2431], ["C", 0.8333, 0.0, 0.2431], ["C", 0.6667, 0.1667, 0.2431], ["C", 0.8333, 0.5, 0.2431], ["C", 0.0, 0.8333, 0.2431], ["C", 0.0, 0.3333, 0.2431], ["H", 0.1667, 0.6667, 0.2674], ["H", 0.3333, 0.0, 0.2674], ["H", 0.1667, 0.1667, 0.2674], ["H", 0.3333, 0.5, 0.2674], ["H", 0.5, 0.8333, 0.2674], ["H", 0.5, 0.3333, 0.2674], ["H", 0.6667, 0.6667, 0.2674], ["H", 0.8333, 0.0, 0.2674], ["H", 0.6667, 0.1667, 0.2674], ["H", 0.8333, 0.5, 0.2674], ["H", 0.0, 0.8333, 0.2674], ["H", 0.0, 0.3333, 0.2674], ["O", 0.8094, 0.9597, 0.7082], ["Zr", 0.2003, 0.2002, 0.9361], ["O", 0.1477, 0.7022, 0.8408], ["O", 0.8373, 0.5032, 0.7094], ["O", 0.3982, 0.2744, 0.8532], ["Zr", 0.4603, 0.1357, 0.8691], ["O", 0.5353, 0.6476, 0.774], ["O", 0.0025, 0.9922, 0.9616], ["Zr", 0.3312, 0.8627, 0.931], ["O", 0.8745, 0.2009, 0.8457], ["O", 0.5092, 0.8403, 0.9097], ["O", 0.1531, 0.5505, 0.714], ["Zr", 0.9436, 0.3717, 0.6992], ["O", 0.1828, 0.33, 0.659], ["Si", 0.2057, 0.0402, 0.8197], ["O", 0.5315, 0.5781, 0.9007], ["O", 0.765, 0.5542, 0.9076], ["Si", 0.6307, 0.943, 0.8834], ["Zr", 0.9664, 0.6468, 0.8163], ["O", 0.8396, 0.8679, 0.7589], ["O", 0.9965, 0.2339, 0.7166], ["O", 0.0028, 0.7953, 0.7116], ["O", 0.0063, 0.8238, 0.9139], ["Si", 0.3222, 0.3256, 0.6739], ["O", 0.9045, 0.3805, 0.7491], ["O", 0.6863, 0.8578, 0.6584], ["Zr", 0.8151, 0.3029, 0.8172], ["O", 0.1473, 0.3522, 0.8743], ["O", 0.314, 0.3138, 0.7095], ["O", 0.1057, 0.084, 0.8405], ["O", 0.9889, 0.5022, 0.9638], ["Zr", 0.2665, 0.9705, 0.696], ["O", 0.7871, 0.1249, 0.7882], ["Zr", 0.5741, 0.4111, 0.9263], ["O", 0.3321, 0.1722, 0.9629], ["O", 0.0168, 0.4567, 0.8029], ["Zr", 0.8849, 0.0878, 0.7482], ["O", 0.8901, 0.7383, 0.8438], ["O", 0.6027, 0.1786, 0.7665], ["O", 0.75, 0.092, 0.8998], ["Zr", 0.5458, 0.7079, 0.9378], ["O", 0.4427, 0.6739, 0.7133], ["Si", 0.8317, 0.9947, 0.673], ["O", 0.8474, 0.6682, 0.9635], ["Zr", 0.6985, 0.371, 0.7468], ["O", 0.7144, 0.874, 0.8653], ["Zr", 0.5291, 0.3679, 0.8121], ["O", 0.7219, 0.2219, 0.7065], ["Zr", 0.3846, 0.4602, 0.8651], ["O", 0.486, 0.9934, 0.9621], ["O", 0.2201, 0.0339, 0.7361], ["O", 0.5999, 0.5371, 0.8469], ["Zr", 0.6297, 0.7552, 0.7356], ["O", 0.2531, 0.4309, 0.7639], ["O", 0.3624, 0.6838, 0.9613], ["Si", 0.5907, 0.1787, 0.6827], ["O", 0.9348, 0.4209, 0.9073], ["O", 0.3161, 0.6638, 0.6616], ["Zr", 0.1052, 0.5357, 0.7631], ["O", 0.8406, 0.6655, 0.6615], ["O", 0.9767, 0.9999, 0.6588], ["O", 0.7561, 0.4611, 0.7932], ["O", 0.9901, 0.4747, 0.6592], ["O", 0.3146, 0.1751, 0.659], ["Zr", 0.0949, 0.5285, 0.8719], ["Zr", 0.746, 0.6946, 0.8746], ["O", 0.8391, 0.1466, 0.6596], ["O", 0.0138, 0.0687, 0.9092], ["O", 0.6711, 0.34, 0.9608], ["O", 0.4938, 0.9363, 0.799], ["O", 0.5094, 0.37, 0.7635], ["O", 0.4678, 0.4641, 0.6597], ["O", 0.1694, 0.3279, 0.9624], ["Si", 0.6158, 0.038, 0.7757], ["O", 0.9042, 0.4792, 0.8494], ["Si", 0.8532, 0.6571, 0.6983], ["O", 0.5132, 0.0299, 0.661], ["Si", 0.3741, 0.5515, 0.7873], ["O", 0.6747, 0.8453, 0.9671], ["O", 0.4618, 0.1564, 0.7047], ["Zr", 0.3603, 0.8075, 0.8315], ["O", 0.5184, 0.515, 0.9621], ["O", 0.0948, 0.8943, 0.801], ["O", 0.0699, 0.1109, 0.7651], ["O", 0.7125, 0.6459, 0.7151], ["Si", 0.9329, 0.9093, 0.9283], ["Zr", 0.9935, 0.1414, 0.8658], ["O", 0.7651, 0.8162, 0.9186], ["O", 0.8342, 0.1759, 0.9628], ["Zr", 0.0318, 0.8823, 0.756], ["Zr", 0.968, 0.6262, 0.9315], ["O", 0.3765, 0.4564, 0.8161], ["O", 0.3167, 0.1743, 0.7974], ["O", 0.3391, 0.0084, 0.9043], ["O", 0.1625, 0.6775, 0.9067], ["O", 0.3611, 0.3194, 0.9088], ["O", 0.306, 0.9885, 0.8385], ["O", 0.0373, 0.682, 0.7692], ["O", 0.6022, 0.2576, 0.9046], ["O", 0.3154, 0.8275, 0.7091], ["Zr", 0.2835, 0.2482, 0.7527], ["Zr", 0.7751, 0.2529, 0.928], ["O", 0.6092, 0.2466, 0.8326], ["O", 0.1667, 0.8157, 0.962], ["O", 0.6507, 0.3143, 0.6589], ["O", 0.5232, 0.9687, 0.861], ["O", 0.1726, 0.8556, 0.6587], ["Si", 0.3072, 0.6771, 0.6985], ["O", 0.3347, 0.6286, 0.8588], ["O", 0.6377, 0.9531, 0.7478], ["O", 0.302, 0.6532, 0.7942]]}, "definitions": "The barrier for holes is the channel's valence edge less the insulator's, and that for electrons is the insulator's conduction edge less the channel's. By our own rule, the glass's valence edge passes over one filled level for every 20 anions, which in oxides usually puts it 0.2 to 0.7 eV under the highest, and with nitrogen can put it further. Its conduction edge passes over up to as many empty levels that are spread over fewer than ten atoms.", "run_times": ["r²SCAN and HSE06 on the channel's crystal (8 atoms): 8 s on 16 vCPUs (Intel Xeon).", "melt, quench and vibrations of the glass with PET-MAD, 6 runs (102 atoms): 1,764 to 1,959 s each on 4 vCPUs (AMD EPYC).", "r²SCAN relaxation of the glass in the DFT code, 6 runs (102 atoms): 129 to 312 s each on 16 vCPUs (AMD EPYC, Intel Xeon).", "levels of the glass in the DFT code, once with HSE06 and twice with dielectric-dependent PBE0, 6 runs (102 atoms): 191 to 314 s each on 16 vCPUs (AMD EPYC, Intel Xeon).", "melt and quench of the insulator on the channel with PET-MAD, 10 runs (279 atoms): 809 to 1,711 s each on 16 vCPUs (AMD EPYC, Intel Xeon).", "r²SCAN relaxation of the stack in the DFT code, 10 runs (375 atoms): 168 to 806 s each on 16 vCPUs (AMD EPYC, Intel Xeon)."]}